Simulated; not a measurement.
{"material": "amorphous Si₄O₅N₂", "defect": "Si in place of O", "method": "These results are calculated by density functional theory, in the hybrid HSE06 unless a key names another functional. The film is modelled by 6 periodic cells, with no surface, which were chosen from 32 for a low energy, a wide gap and few dangling bonds. First learned NEP potentials quenched them from the melt at about 4 K/ps and a chosen density, with springs against gas molecules, and the learned PET-MAD-S 1.6 annealed those. r²SCAN then aged each by keeping whichever of over 100 local disturbances lowered it, and r²SCAN+rVV10 relaxed it to zero stress. Plain r²SCAN then relaxed its atoms once more. Each site is a random O atom of a cell. The film only relaxes about the defect, and isn't melted or annealed with it, so an impurity that was there during growth may be bonded otherwise. Our plane-wave PAW DFT code relaxed each charge at fixed volume and spin, first in r²SCAN (500 eV) from distorted starts and from the neighbouring charges' structures, and then in HSE06 (450 eV) from the best of those, at the k-point (¼, ¼, ¼), with Γ too for the band edges. Spin–orbit coupling and zero-point motion are left out. Charged cells have Kumagai and Oba's correction, and vertical levels that of Gake et al., both in our own code, with the film's dielectric constants from perturbation theory in r²SCAN, at Γ in one to three of its cells. A carrier that is trapped away from the defect gets a point charge of its own, even in a neutral cell. Where such a neutral has one pair and no spin, the defect's point charge is shifted by the dipole of the ions' moves. With a distant carrier the correction is rough, and can be off by more than the error stated below.", "known_error": "In our tests, mostly on vacancies, H and main-group guests in oxides and nitrides, a site's thermodynamic level in HSE06 moved by 0.05 eV in VASP at the same structures (root mean square), by 0.2 in a cell four times as large, and by 0.2 with 60% more starts, which moved a mean of six sites by 0.1. Most hardly moved, and a few by 1 eV or more. Those starts moved HSE06's vertical levels by 0.4 eV, and formation energies in both HSE06 and r²SCAN by 0.2, apart from two sites in Si₃N₄. Where we compared them, HSE06's gaps of such cells lay from about 1.5 eV under measured ones (SiO₂ and AlN) to about 1 over (Nb₂O₅), so whether a level near an edge is in a real film's gap isn't settled.", "check_against_measurements": "We found no measured level of an identified defect in an amorphous nitride. In HSE06, eleven vertical levels in amorphous oxides were 0.9 eV from measured absorption, photoemission and detrapping energies (root mean square), which misses our bar of 0.6, though an absorption also has the attraction that these leave out. The error in a change was 1.2 eV, against 2.1 for predicting none. HSE06's thermodynamic levels in two silicate glasses failed against redox potentials in melts: under 80% of pairs were in order, and changes were worse than predicting none. A melt compensates each charge and these cells don't, and the errors follow the defect's charge, by about 1 eV for each unit.", "warnings": ["Some of these results are doubtful; see the notes after them."], "definitions": "A level is the Fermi level at which two relaxed charges are equal in energy, whatever barrier lies between them. A vertical level keeps the atoms of its first charge, and has no attraction between electron and hole. Each method's edges are its own highest filled and lowest empty levels of the same cell with nothing added. They can be tail states, and they and the film's own traps can lie on the miscoordinated atoms that a fast quench leaves. U is the level at which a charge gains an electron less that at which it loses one. It is given only at sites where every carrier is on or beside the defect, so its mean needn't be the difference of the mean levels. A carrier counts as spread if under about half of it lies in a sphere of 15 atoms' volume. So small a cell can't hold a shallow, hydrogen-like state. A state with no unpaired electron is spin-restricted. Some vertical levels' final states were also tried with two unpaired electrons, of parallel or opposed spins, and the lowest that is on or beside the defect counts. Each method has its own state of each charge, which is the lowest that it found before any correction, except that one with a spread carrier has to be 0.7 eV lower to count, and one with a carrier trapped elsewhere 0.5 eV. Charges that weren't tried can be lower, as the film itself can trap further carriers. A bond is any contact within 0.45 Å of the covalent radii's sum that no third atom bridges at over 80°. But two cations, or two anions, that have two N or O neighbours in common count as bonded only if they share a filled orbital near the gap. Formation energies have the Fermi level at the method's own valence edge, and exchange atoms with Si and O₂ molecules. They leave out what the glass itself gained, where undoing the defect shows a gain.", "charges_tried": ["+2", "+1", "0", "−1", "−2"], "sites": 6, "levels": [{"charges": "+2/+1", "above_valence_edge_in_hse06_ev": null, "below_conduction_edge_in_hse06_ev": null, "above_valence_edge_by_site_in_hse06_ev": [0.62, null, 0.95, 1.13, 2.64, 1.41], "above_valence_edge_in_r2scan_ev": {"mean": 0.57, "standard_deviation": 0.7, "sites": 6}, "notes_on_hse06": ["At 1 of the 6 sites there is no value, as our model of point charges can't reliably place the carriers of charge +1."]}, {"charges": "+1/0", "above_valence_edge_in_hse06_ev": null, "below_conduction_edge_in_hse06_ev": null, "above_valence_edge_by_site_in_hse06_ev": [2.15, null, 1.04, 1.82, 2.37, 1.46], "above_valence_edge_in_r2scan_ev": {"mean": 1.13, "standard_deviation": 0.51, "sites": 6}, "notes_on_hse06": ["At 1 of the 6 sites there is no value, as our model of point charges can't reliably place the carriers of charge +1."]}, {"charges": "0/−1", "above_valence_edge_in_hse06_ev": {"mean": 3.76, "standard_deviation": 0.31, "sites": 6}, "below_conduction_edge_in_hse06_ev": {"mean": 1.69, "standard_deviation": 0.4, "sites": 6}, "above_valence_edge_by_site_in_hse06_ev": [3.82, 3.87, 3.36, 4.23, 3.8, 3.49], "above_valence_edge_where_all_carriers_are_on_or_beside_the_defect_in_hse06_ev": {"mean": 3.74, "standard_deviation": 0.34, "sites": 5}, "above_valence_edge_in_r2scan_ev": {"mean": 2.98, "standard_deviation": 0.31, "sites": 6}, "notes_on_hse06": ["At 2 of the 6 sites the spin changes on the atoms beside the Si, and hardly on the Si itself.", "At 1 of the 6 sites a carrier lies mainly on the film's atoms beyond the defect's first neighbours at charge 0, in a trap that the film has anyway or that the defect made."]}, {"charges": "−1/−2", "above_valence_edge_in_hse06_ev": {"mean": 4.59, "standard_deviation": 0.53, "sites": 6}, "below_conduction_edge_in_hse06_ev": {"mean": 0.86, "standard_deviation": 0.52, "sites": 6}, "above_valence_edge_by_site_in_hse06_ev": [4.76, 3.78, 4.59, 5.43, 4.45, 4.54], "above_valence_edge_in_r2scan_ev": {"mean": 3.93, "standard_deviation": 0.52, "sites": 6}, "notes_on_hse06": ["At 2 of the 6 sites the spin changes on the atoms beside the Si, and hardly on the Si itself."]}, {"charges": "+2/0", "above_valence_edge_in_hse06_ev": {"mean": 1.53, "standard_deviation": 0.51, "sites": 6}, "below_conduction_edge_in_hse06_ev": {"mean": 3.93, "standard_deviation": 0.69, "sites": 6}, "above_valence_edge_by_site_in_hse06_ev": [1.39, 1.37, 0.99, 1.48, 2.5, 1.43], "above_valence_edge_where_all_carriers_are_on_or_beside_the_defect_in_hse06_ev": {"mean": 1.56, "standard_deviation": 0.56, "sites": 5}, "above_valence_edge_in_r2scan_ev": {"mean": 0.85, "standard_deviation": 0.52, "sites": 6}, "notes_on_hse06": ["At 1 of the 6 sites a carrier lies mainly on the film's atoms beyond the defect's first neighbours at charge 0, in a trap that the film has anyway or that the defect made."]}, {"charges": "0/−2", "above_valence_edge_in_hse06_ev": {"mean": 4.18, "standard_deviation": 0.35, "sites": 6}, "below_conduction_edge_in_hse06_ev": {"mean": 1.28, "standard_deviation": 0.39, "sites": 6}, "above_valence_edge_by_site_in_hse06_ev": [4.29, 3.83, 3.98, 4.83, 4.13, 4.02], "above_valence_edge_where_all_carriers_are_on_or_beside_the_defect_in_hse06_ev": {"mean": 4.25, "standard_deviation": 0.35, "sites": 5}, "above_valence_edge_in_r2scan_ev": {"mean": 3.46, "standard_deviation": 0.35, "sites": 6}, "notes_on_hse06": ["At 1 of the 6 sites a carrier lies mainly on the film's atoms beyond the defect's first neighbours at charge 0, in a trap that the film has anyway or that the defect made."]}], "vertical_levels": [{"from_charge": "+2", "to_charge": "+1", "above_valence_edge_in_hse06_ev": {"mean": 3.05, "standard_deviation": 0.55, "sites": 6}, "below_conduction_edge_in_hse06_ev": {"mean": 2.4, "standard_deviation": 0.8, "sites": 6}, "above_valence_edge_by_site_in_hse06_ev": [2.28, 3.07, 2.8, 3.51, 3.82, 2.84]}, {"from_charge": "+1", "to_charge": "+2", "above_valence_edge_in_hse06_ev": {"mean": -0.61, "standard_deviation": 0.37, "sites": 5}, "below_conduction_edge_in_hse06_ev": {"mean": 6.09, "standard_deviation": 0.57, "sites": 5}, "above_valence_edge_by_site_in_hse06_ev": [-0.79, null, -0.95, -0.9, -0.19, -0.23], "notes_on_hse06": ["At 5 of the 6 sites it lies within the valence band.", "At 1 of the 6 sites there is no value, as a carrier lay away from the defect, the orbital nearest the gap wasn't the defect's, the changed state wasn't found on it, a calculation failed, or a relaxed state is in doubt. Any mean leaves such sites out."]}, {"from_charge": "+1", "to_charge": "0", "above_valence_edge_in_hse06_ev": {"mean": 3.22, "standard_deviation": 0.43, "sites": 5}, "below_conduction_edge_in_hse06_ev": {"mean": 2.26, "standard_deviation": 0.57, "sites": 5}, "above_valence_edge_by_site_in_hse06_ev": [3.54, null, 2.87, 2.71, 3.75, 3.24], "notes_on_hse06": ["At 1 of the 6 sites there is no value, as a carrier lay away from the defect, the orbital nearest the gap wasn't the defect's, the changed state wasn't found on it, a calculation failed, or a relaxed state is in doubt. Any mean leaves such sites out."]}, {"from_charge": "0", "to_charge": "+1", "above_valence_edge_in_hse06_ev": {"mean": 0.59, "standard_deviation": 0.68, "sites": 4}, "below_conduction_edge_in_hse06_ev": {"mean": 4.83, "standard_deviation": 0.62, "sites": 4}, "above_valence_edge_by_site_in_hse06_ev": [0.79, null, -0.42, 1.0, 1.0, null], "notes_on_hse06": ["At 2 of the 6 sites there is no value, as a carrier lay away from the defect, the orbital nearest the gap wasn't the defect's, the changed state wasn't found on it, a calculation failed, or a relaxed state is in doubt. Any mean leaves such sites out.", "At 1 of the 6 sites it lies within the valence band."]}, {"from_charge": "0", "to_charge": "−1", "above_valence_edge_in_hse06_ev": {"mean": 5.35, "standard_deviation": 0.47, "sites": 5}, "below_conduction_edge_in_hse06_ev": {"mean": 0.13, "standard_deviation": 0.66, "sites": 5}, "above_valence_edge_by_site_in_hse06_ev": [5.57, null, 5.35, 5.67, 5.61, 4.54], "notes_on_hse06": ["At 1 of the 6 sites there is no value, as a carrier lay away from the defect, the orbital nearest the gap wasn't the defect's, the changed state wasn't found on it, or a calculation failed. Any mean leaves such sites out.", "At 3 of the 6 sites it lies within the conduction band."]}, {"from_charge": "−1", "to_charge": "0", "above_valence_edge_in_hse06_ev": {"mean": 2.17, "standard_deviation": 0.54, "sites": 6}, "below_conduction_edge_in_hse06_ev": {"mean": 3.29, "standard_deviation": 0.52, "sites": 6}, "above_valence_edge_by_site_in_hse06_ev": [2.19, 1.25, 2.16, 2.87, 2.07, 2.47]}, {"from_charge": "−1", "to_charge": "−2", "above_valence_edge_in_hse06_ev": {"mean": 5.75, "standard_deviation": 0.52, "sites": 6}, "below_conduction_edge_in_hse06_ev": {"mean": -0.29, "standard_deviation": 0.54, "sites": 6}, "above_valence_edge_by_site_in_hse06_ev": [5.69, 4.9, 5.92, 6.44, 5.5, 6.02], "notes_on_hse06": ["At 4 of the 6 sites it lies within the conduction band."]}, {"from_charge": "−2", "to_charge": "−1", "above_valence_edge_in_hse06_ev": {"mean": 3.54, "standard_deviation": 0.64, "sites": 5}, "below_conduction_edge_in_hse06_ev": {"mean": 1.87, "standard_deviation": 0.49, "sites": 5}, "above_valence_edge_by_site_in_hse06_ev": [3.93, 2.79, 3.15, 4.4, 3.4, null], "notes_on_hse06": ["At 1 of the 6 sites there is no value, as a carrier lay away from the defect, the orbital nearest the gap wasn't the defect's, the changed state wasn't found on it, or a calculation failed. Any mean leaves such sites out."]}], "u_by_charge_in_hse06_ev": {"+1": {"mean": 0.42, "standard_deviation": 0.71, "sites": 5}, "0": {"mean": 1.97, "standard_deviation": 0.42, "sites": 5}, "−1": {"mean": 1.02, "standard_deviation": 0.24, "sites": 5}}, "states_in_hse06": [{"charge": "+2", "sites_by_where_its_carriers_lie": {"on or beside the defect": 6}, "sites_where_it_is_the_lowest_of_the_charges_tried_somewhere_in_the_gap": 5, "sites_where_the_lowest_charge_is_unknown_as_one_has_no_energy": 1, "sites_by_unpaired_electrons": {"0": 6}, "sites_with_a_new_bond_between_anions": {"O–Si": 5, "N–Si": 1}, "bonds_of_the_added_Si": {"Si": {"mean_number": 1.8, "mean_length_angstrom": 2.36}, "O": {"mean_number": 1.5, "mean_length_angstrom": 1.67}, "N": {"mean_number": 0.3, "mean_length_angstrom": 1.77}}, "formation_energy_in_r2scan_ev": {"mean": 5.88, "standard_deviation": 1.07, "sites": 6}}, {"charge": "+1", "sites_by_where_its_carriers_lie": {"on or beside the defect": 5, "some trapped elsewhere in the film": 1}, "sites_where_it_is_the_lowest_of_the_charges_tried_somewhere_in_the_gap": 4, "sites_where_the_lowest_charge_is_unknown_as_one_has_no_energy": 1, "sites_by_unpaired_electrons": {"1": 6}, "sites_by_element_with_most_spin": {"Si": 6}, "sites_with_a_new_bond_between_anions": {"O–Si": 5, "N–Si": 1}, "the_guests_spin_and_bonds_are_of": "the 5 of these sites with no carrier elsewhere", "spin_on_the_added_Si_where_the_state_has_unpaired_electrons": {"mean": 0.45, "standard_deviation": 0.25, "sites": 5}, "bonds_of_the_added_Si": {"Si": {"mean_number": 2.0, "mean_length_angstrom": 2.35}, "O": {"mean_number": 1.0, "mean_length_angstrom": 1.68}, "N": {"mean_number": 0.4, "mean_length_angstrom": 1.76}}, "formation_energy_in_r2scan_ev": {"mean": 6.45, "standard_deviation": 0.95, "sites": 6}}, {"charge": "0", "sites_by_where_its_carriers_lie": {"on or beside the defect": 5, "some trapped elsewhere in the film": 1}, "sites_where_it_is_the_lowest_of_the_charges_tried_somewhere_in_the_gap": 5, "sites_where_the_lowest_charge_is_unknown_as_one_has_no_energy": 1, "sites_by_unpaired_electrons": {"0": 6}, "sites_with_a_new_bond_between_anions": {"O–Si": 3, "N–Si": 1}, "the_guests_spin_and_bonds_are_of": "the 5 of these sites with no carrier elsewhere", "bonds_of_the_added_Si": {"Si": {"mean_number": 2.0, "mean_length_angstrom": 2.35}, "O": {"mean_number": 0.6, "mean_length_angstrom": 1.67}, "N": {"mean_number": 0.4, "mean_length_angstrom": 1.78}}, "formation_energy_in_r2scan_ev": {"mean": 7.59, "standard_deviation": 0.9, "sites": 6}}, {"charge": "−1", "sites_by_where_its_carriers_lie": {"on or beside the defect": 6}, "sites_where_it_is_the_lowest_of_the_charges_tried_somewhere_in_the_gap": 5, "sites_where_the_lowest_charge_is_unknown_as_one_has_no_energy": 1, "sites_by_unpaired_electrons": {"1": 6}, "sites_by_element_with_most_spin": {"Si": 6}, "sites_with_a_new_bond_between_anions": {"O–Si": 1, "N–Si": 1}, "spin_on_the_added_Si_where_the_state_has_unpaired_electrons": {"mean": 0.43, "standard_deviation": 0.29, "sites": 6}, "bonds_of_the_added_Si": {"Si": {"mean_number": 2.3, "mean_length_angstrom": 2.32}, "O": {"mean_number": 0.3, "mean_length_angstrom": 1.65}, "N": {"mean_number": 0.3, "mean_length_angstrom": 1.8}}, "formation_energy_in_r2scan_ev": {"mean": 10.57, "standard_deviation": 0.87, "sites": 6}}, {"charge": "−2", "sites_where_it_is_the_lowest_of_the_charges_tried_somewhere_in_the_gap": 5, "sites_where_the_lowest_charge_is_unknown_as_one_has_no_energy": 1, "sites_by_unpaired_electrons": {"0": 6}, "sites_with_a_new_bond_between_anions": {"O–Si": 1, "N–Si": 1}, "bonds_of_the_added_Si": {"Si": {"mean_number": 2.5, "mean_length_angstrom": 2.33}, "O": {"mean_number": 0.3, "mean_length_angstrom": 1.69}, "N": {"mean_number": 0.3, "mean_length_angstrom": 1.82}}, "formation_energy_in_r2scan_ev": {"mean": 14.5, "standard_deviation": 0.65, "sites": 6}}], "film": {"cells": 6, "atoms_in_a_cell": {"N": 20, "O": 50, "Si": 40}, "atoms_of_all_its_cells_by_number_of_bonds_in_r2scan": {"N": {"2": 3, "3": 117}, "O": {"2": 298, "3": 2}, "Si": {"3": 1, "4": 239}}, "density_in_r2scan_rvv10_g_per_cm3": 2.5, "static_dielectric_constant_in_r2scan": 4.69, "electronic_dielectric_constant_in_r2scan": 2.55, "gap_in_hse06_ev": 5.45, "gap_in_r2scan_ev": 4.48, "cells_found_to_trap_one_hole_stably_with_nothing_added_in_hse06": "6 of 6", "level_of_that_hole_above_valence_edge_in_hse06_ev": {"mean": 0.21, "standard_deviation": 0.18, "sites": 6}, "cells_found_to_trap_one_electron_stably_with_nothing_added_in_hse06": "6 of 6", "level_of_that_electron_above_valence_edge_in_hse06_ev": {"mean": 4.62, "standard_deviation": 0.86, "sites": 6}}, "notes_on_the_results": {"warnings": ["HSE06 often shares a hole between two O in silica, as at five of our six sites of Al there, where spin resonance finds it on one."]}, "run_times": ["a batch of r²SCAN relaxations in our DFT code, 183 runs (110 atoms): 12 to 754 s each on 16 vCPUs (AMD EPYC, Intel Xeon).", "a batch of r²SCAN single points in our DFT code, 6 runs (110 atoms): 8 to 16 s each on 16 vCPUs (AMD EPYC).", "a batch of HSE06 relaxations in our DFT code, 43 runs (2 to 110 atoms): 22 to 467 s each on 16 vCPUs (AMD EPYC, Intel Xeon).", "a batch of HSE06 single points in our DFT code, 12 runs (110 atoms): 26 to 5,071 s each on 16 vCPUs (AMD EPYC).", "a further HSE06 single point in our DFT code (110 atoms): 328 s on 8 vCPUs (Intel Xeon)."]}